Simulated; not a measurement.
{"formula": "CaBi2Se4", "space_group": "Cmcm", "property": "refractive index and optical absorption", "method": {"name": "r²SCAN with spin–orbit coupling, by independent particles, with the shift that would give HSE06's gap without the coupling, and without excitons, local fields or phonons", "program": "dft", "known_error": "In our tests it missed 15 measured gaps of compounds of Tl, Pb or Bi by 0.4 eV on average, mostly too low, and eight refractive indices were 4% too high."}, "notes": ["Each transition is smeared by 0.1 eV, which limits how well an onset is placed.", "The remaining notes are on the crystal's structure and ground state.", "The ground state's two gaps alone don't show whether spin–orbit coupling has inverted the bands.", "Without spin–orbit coupling, the gap in r²SCAN+rVV10 of a compound of Pb, Bi or Po can be far wider than the real one, as it is in PbTe and Bi₂Te₃.", "With spin–orbit coupling a gap in r²SCAN+rVV10 is usually too narrow, unless the bands are inverted, so it needn't be nearer the real one than the gap without."], "caution": "The crystal's structure or ground state is in some doubt; see the notes after the results.", "structure": {"cell": {"a": 4.1, "b": 13.604, "c": 14.118}, "sites": [["Ca", "4c", 0, 0.1145, 0.25], ["Bi", "8f", 0, 0.3654, 0.0734], ["Se", "4a", 0, 0, 0], ["Se", "4c", 0, 0.4649, 0.25], ["Se", "8f", 0, 0.2778, 0.6214]], "relaxed_in": "r²SCAN+rVV10", "starting_structure": "a calculated one from the Alexandria database"}, "values": {"refractive_index_at_long_wavelengths": 4.07, "electronic_permittivity": 16.6, "refractive_index_at_589_nm": 4.37, "refractive_index_at_589_nm_by_polarisation": {"along a": 4.37, "along b": 4.49, "along c": 4.26}, "birefringence_at_long_wavelengths": 0.386, "birefringence_at_589_nm": 0.23, "abbe_number": null, "onset_of_direct_absorption_at_1_per_μm_eV": 0.69, "onset_above_band_gap_eV": 0.25, "onset_of_direct_absorption_at_10_per_μm_eV": 1.44, "direct_absorption_at_589_nm_per_μm": 39, "efficiency_of_an_ideal_solar_cell_0.5_μm_thick_by_direct_absorption_percent": 10.2}, "ground_state": {"method": "r²SCAN+rVV10", "program": "dft", "energy_above_hull_meV_per_atom": 63, "magnetic_order": "none"}, "notes_on_the_results": {"notes": ["Every transition is moved up by 0.20 eV, which without the coupling would make the least direct gap 1.33 eV, as in HSE06. The coupling narrows r²SCAN's least direct gap by 0.89 eV, to 0.23 eV, which the shift makes 0.43 eV. The band gap is taken as 0.43 eV too, since the change in r²SCAN's would leave the one in HSE06 at 0.45 eV, above that direct gap.", "The polarisations' onsets lie close together: their spread, from where one reaches 1 per μm to where all do, is 0.04 eV.", "Up to 7 eV, the mean ε₂, smoothed by 0.1 eV, has a peak of 20 at 2.8 eV.", "Light of 589 nm lies above the direct gap, so the index there is the real part of a complex one, which we haven't tested and which can change fast with the wavelength. The mean index doesn't rise from 656 nm to 486, where it is 4.70 and 4.11, so it has no Abbe number.", "Sunlight (AM1.5G) offers 66.8 mA/cm² above the band gap of 0.43 eV, of which a film 500 nm thick on a mirror, with no reflection at its front, absorbs 60.7. With only the radiative loss of a perfect absorber with that gap, a film's efficiency would be 10.2%.", "Without the coupling, by the same functional and shift, absorption would reach 1 per μm at 1.56 eV, which is 0.26 eV above its band gap of 1.30 eV; the spread between polarisations would be 0.16 eV; at 589 nm the absorption would be 12 per μm and the index 5.00; a film's efficiency would be 26.6%.", "The remaining notes are on the crystal's structure and ground state.", "Another structure of this formula, one from Alexandria in space group R-3m, lies 44 meV per atom below the crystal."]}, "run_times": {"this_property": ["r²SCAN single point, 2 runs (14 atoms): 27 s (96 k-points) and 28 s (24 k-points) on 4 vCPUs (Intel Xeon).", "r²SCAN single point with band energies (14 atoms, 24 k-points, bands at 60 k-points): 15 s on 16 vCPUs (Intel Xeon).", "r²SCAN single point with band energies, 2 runs (14 atoms, 24 k-points): 19 s (bands at 14 k-points) and 43 s (bands at 24 k-points) on 4 vCPUs (Intel Xeon).", "HSE06 single point with band energies (14 atoms, 40 k-points, bands at 3 k-points): 29 s on 32 vCPUs (Intel Xeon).", "r²SCAN+SOC single point with band energies (14 atoms, 24 k-points, with a search for the band edges over many further k-points): 19 s on 16 vCPUs (AMD EPYC).", "r²SCAN+SOC ground state and band symmetries (14 atoms, 72 k-points): 4.2 min on 16 vCPUs (Intel Xeon).", "r²SCAN+SOC single point with independent-particle optics (14 atoms, 180 k-points, 1,440-point k-mesh for the optics, 368 bands): 15 min on 16 vCPUs (AMD EPYC).", "r²SCAN single point with independent-particle optics (14 atoms, 180 k-points, 1,440-point k-mesh for the optics, 184 bands): 74 s on 16 vCPUs (AMD EPYC).", "r²SCAN single point with independent-particle optics (14 atoms, 48 k-points, 24-point k-mesh for the optics, 184 bands, k·p interpolation between the k-points): 93 s on 4 vCPUs (Intel Xeon).", "Together these used 6.0 vCPU-hours."]}}